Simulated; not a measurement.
{"formula": "Sc5Cu2Al4", "space_group": "Pbam", "property": "optical response and colour of a metal", "method": {"name": "r²SCAN", "program": "dft", "known_error": "In our tests on 21 metals, its reflectance near 633 nm missed the measured one by 4 percentage points in the median, but by 19 to 28 in copper, TiN and AuAl₂, and in an earlier test by 38 in VN."}, "notes": ["The spectrum is that of independent particles, without local fields or spin–orbit coupling. The free electrons' damping isn't calculated, but taken as 0.1 eV. The transitions between bands are smeared by 0.1 eV, and their lifetimes, which would smooth peaks and dips, are left out.", "A reflectance is a flat surface's at normal incidence, and the colour is that of its mirror reflection in daylight. They and ε are means over polarisations. The film is free-standing and has that mean ε, and the sunlight is AM1.5G. The sphere is far smaller than the wavelength, and a value for a range is a mean over photon energy.", "The lowest plasmon is taken as the first energy at which ε₁ rises through zero with an ε₂ under 2, or under 5 if that zero is sharp. The strongest peak of energy loss can lie far higher. Over 8 eV ε₁ often grazes zero, so the plasmon can be many eV wide, and another zero could have counted. Its energy hasn't been tested against measurement."], "values": {"unscreened_plasma_energy_of_free_electrons_eV": 2.74, "least_unscreened_plasma_energy_over_polarisations_eV": 1.42, "polarisation_of_plasmon_and_onset": "along c", "lowest_plasmon_eV": 14.09, "interband_onset_eV": null, "reflectance_percent": {"450 nm": 52, "550 nm": 56, "633 nm": 56, "650 nm": 56}, "permittivity_at_633_nm": {"ε1": -0.58, "ε2": 22}, "interband_ε2": {"0.5 eV": 49, "0.75 eV": 42, "1 eV": 35, "1.25 eV": 31, "1.5 eV": 26, "2 eV": 21, "3 eV": 12, "5 eV": 7.9}, "plasmonic_quality_−ε1/ε2_at_633_nm": 0.03, "colour_CIELAB": {"L*": 79, "a*": -1, "b*": 3, "C*": 3}, "sunlight_absorbed_by_an_opaque_piece_percent": 42, "daylight_through_a_10_nm_film_percent": 23, "width_of_hyperbolic_range_eV": 0.0, "absorption_of_a_small_sphere_in_water_um2_per_um3": {"400 to 700 nm": 17, "700 to 1350 nm": 5.2}, "mean_interband_ε2_from_800_to_2500_nm": 36}, "structure": {"cell": {"a": 7.371, "b": 16.61, "c": 3.265}, "sites": [["Sc", "2a", 0, 0, 0], ["Sc", "4g", 0.1246, 0.423, 0], ["Sc", "4g", 0.2344, 0.218, 0], ["Cu", "4h", 0.0236, 0.305, 0.5], ["Al", "4h", 0.0786, 0.8484, 0.5], ["Al", "4h", 0.2087, 0.5717, 0.5]], "relaxed_in": "r²SCAN", "starting_structure": "a guess, made by putting other elements into another crystal's structure, and relaxing or resizing it with learned potentials"}, "ground_state": {"method": "r²SCAN", "program": "dft", "energy_above_hull_meV_per_atom": 0, "magnetic_order": "none"}, "notes_on_the_results": {"notes": ["The free electrons' plasma energy is 2.74 eV (2.6 along a, 1.4 along b and 3.7 along c). The plasmon is given for light polarised along c, where the crystal conducts best. That polarisation's ε₁ first rises through zero at 1.16 eV, but with an ε₂ of 20 that is too damped to count as a plasmon. The lowest zero that is sharp, or has little loss, is the plasmon at 14.09 eV.", "Up to 8 eV, the mean ε₂ of the transitions between bands has a local peak of 9.4 at 5.6 eV. For light polarised along c, the ε₂ of the transitions between bands is already over 1 at 0.3 eV, the lowest energy that is looked at, so no onset is given. A clear window, in which it stays under 1 just above the plasmon, is looked for only where the plasmon lies under 5 eV.", "At 633 nm, by axis, ε is −1.4 + 21i along a, −2.1 + 21i along b and 1.8 + 24i along c.", "The absorption of a small sphere of it in water has no strong, clear peak between 0.5 and 5 eV, but rises to 59 μm² per μm³ by 5 eV. The sphere's plasmon needs ε₁ near −3.5 and a small ε₂.", "From 0.3 eV, the lowest energy that is looked at, to 1.15 eV, ε₁ is negative for one polarisation and positive for another, and that is the widest of several such stretches. But to count as hyperbolic it has to be larger in size than ε₂ in both, and no such range is 0.05 eV wide. Within that stretch it comes nearest at 0.52 eV, where ε is −9.2 + 49i along a, 30 + 54i along b and −46 + 56i along c."]}, "run_times": {"this_property": ["r²SCAN single point with independent-particle optics (22 atoms, 160 k-points, 80-point k-mesh for the optics, 277 bands, k·p interpolation between the k-points): 81 s on 16 vCPUs (AMD EPYC)."]}}